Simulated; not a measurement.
{"formula": "Sr2Au6AlSi", "space_group": "R-3m", "property": "orbital make-up of the electronic states", "method": {"name": "r²SCAN, with Löwdin's projections of the states", "program": "our DFT code", "known_error": "In our tests on 61 crystals, our DFT code and VASP agreed within 0.05 eV on a centre and 1 point on a share nine times in ten, but another choice of orbitals often changes a share by 10 to 60% of itself, and typically moves a centre by 0.1 eV, or by 0.3 for an early metal's d and 0.7 for a metal's p."}, "notes": ["Our DFT code projects the states on free atoms' orbitals, made orthogonal by Löwdin's method, and our own script averages over energy, so counts and shares are approximate.", "A shell's centre is the mean energy of the middle 80% of its filled states, over all its element's atoms, and its marks are the means around their 10% and 90% points. Its count includes its share of the bonds, so a formally empty shell has one too.", "Energies are from the Fermi level, and states are counted down to −12 eV, or −17 for Al 3p and Si 3p. A shell may have gaps between its marks, so its centre is a mean and needn't be a level. Weight in a distant band can pull a mark far out, and the centre too.", "Densities of states are of both spins, and are converged to about 5%, except beside narrow peaks and in dips. Those at the Fermi level are averaged over about 0.1 eV, so beside a steep edge they take in its tail.", "The empty d shell of Sr is projected on for the shares, and not for the counts.", "The d shell of Sr is wide enough to take in part of the neighbours' states, so its weight at the Fermi level can be too high.", "These states are calculated without spin–orbit coupling, which would split Au 5d."], "caution": "Some of these results are doubtful; see the notes after them.", "structure": {"cell": {"a": 6.751, "c": 17.265}, "sites": [["Sr", "6c", 0, 0, 0.2852], ["Au", "18h", 0.1427, 0.8573, 0.1099], ["Al", "3a", 0, 0, 0], ["Si", "3b", 0, 0, 0.5]], "relaxed_in": "r²SCAN", "starting_structure": "a calculated one from the Alexandria database"}, "values": {"filled_shells": {"Au 5d": {"electrons_per_atom": 9.7, "centre_eV": -5.0, "lower_mark_eV": -6.5, "upper_mark_eV": -3.7}, "Al 3p": {"electrons_per_atom": 2.9, "centre_eV": -3.39, "lower_mark_eV": -7.1, "upper_mark_eV": -0.6}, "Si 3p": {"electrons_per_atom": 3.4, "centre_eV": -4.35, "lower_mark_eV": -7.8, "upper_mark_eV": -0.9}}, "states_at_the_fermi_level_per_eV_per_atom": 0.32, "mean_states_per_eV_per_atom_in_ranges_from_the_fermi_level": {"−1.5 to 0 eV": 0.31, "−0.3 to 0 eV": 0.33, "0 to 0.3 eV": 0.31, "0 to 1.5 eV": 0.39}, "shares_at_the_fermi_level_percent": {"Sr 4d": 27, "Au 5d": 12, "Si 3p": 11, "Al 3p": 10, "the rest": 40}, "states_at_the_fermi_level_per_eV_per_atom_of_its_element": {"Sr 4d": 0.42, "Au 5d": 0.063, "Al 3p": 0.32, "Si 3p": 0.34}}, "ground_state": {"method": "r²SCAN", "program": "our DFT code", "energy_above_hull_meV_per_atom": 72, "magnetic_order": "none"}, "notes_on_the_results": {"notes": ["Within 1.5 eV of the Fermi level the density of states, per eV and atom and averaged over about 0.1 eV, is highest (0.47) at +0.90 eV. Within 1.5 eV of the Fermi level it is lowest (0.16) at the lower end of that range.", "The rest of the states lies in shells that aren't named, such as most elements' outer s, or in no orbital, as between the atoms. At the Fermi level it is so large that the named shells are a poor description. Most metals' empty p shells aren't projected on, so their neighbours' counts and shares take in part of that weight."]}, "run_times": {"this_property": ["Our DFT code, r²SCAN single point with density of states, 2 runs (10 atoms, 7×7×7 k-mesh, 12×12×12 k-mesh for the density of states): 25 to 30 s each on 16 vCPUs (AMD EPYC).", "Of these, the runs added for the analysis of the shells (methods run: r²SCAN) used 6.7 vCPU-minutes.", "Of these, the runs added for the analysis of the Fermi level (methods run: r²SCAN) used 8.0 vCPU-minutes.", "A calculation may also rest on runs that weren't added for it."]}}